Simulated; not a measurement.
{"formula": "LaPtPO", "space_group": "P4/nmm", "property": "optical response and colour of a metal", "method": {"name": "r²SCAN", "program": "dft", "known_error": "In our tests on 21 metals, its reflectance near 633 nm missed the measured one by 4 percentage points in the median, but by 19 to 28 in copper, TiN and AuAl₂, and in an earlier test by 38 in VN."}, "notes": ["The spectrum is that of independent particles, without local fields or spin–orbit coupling. The free electrons' damping isn't calculated, but taken as 0.1 eV. The transitions between bands are smeared by 0.1 eV, and their lifetimes, which would smooth peaks and dips, are left out.", "A reflectance is a flat surface's at normal incidence, and the colour is that of its mirror reflection in daylight. They and ε are means over polarisations. The film is free-standing and has that mean ε, and the sunlight is AM1.5G. The sphere is far smaller than the wavelength, and a value for a range is a mean over photon energy. The dip is the lowest clear local minimum from 390 to 750 nm, and its place is only rough.", "r²SCAN misplaces the f levels of La, so the transitions from or to them are unreliable.", "The lowest plasmon is taken as the first energy at which ε₁ rises through zero with an ε₂ under 2, or under 5 if that zero is sharp. The strongest peak of energy loss can lie far higher."], "values": {"unscreened_plasma_energy_of_free_electrons_eV": 4.39, "least_unscreened_plasma_energy_over_polarisations_eV": 0.49, "polarisation_of_plasmon_and_onset": "across c", "lowest_plasmon_eV": 1.87, "interband_onset_eV": null, "width_of_clear_window_above_plasmon_eV": 0.36, "reflectance_percent": {"450 nm": 40, "550 nm": 25, "633 nm": 12, "650 nm": 14}, "permittivity_at_633_nm": {"ε1": 4.4, "ε2": 0.7}, "dip_in_reflectance": {"wavelength_nm": 630, "reflectance_percent": 12}, "interband_ε2": {"0.5 eV": 5.6, "0.75 eV": 6.0, "1 eV": 4.8, "1.25 eV": 3.2, "1.5 eV": 1.8, "2 eV": 0.37, "3 eV": 11, "5 eV": 4.9}, "colour_CIELAB": {"L*": 56, "a*": -8, "b*": -22, "C*": 24}, "sunlight_absorbed_by_an_opaque_piece_percent": 55, "daylight_through_a_10_nm_film_percent": 73, "width_of_hyperbolic_range_eV": 1.46, "absorption_of_a_small_sphere_in_water_um2_per_um3": {"400 to 700 nm": 10, "700 to 1350 nm": 17}, "mean_interband_ε2_from_800_to_2500_nm": 4.5}, "structure": {"origin_choice": 2, "cell": {"a": 4.211, "c": 8.164}, "sites": [["La", "2c", 0.25, 0.25, 0.3585], ["Pt", "2a", 0.75, 0.25, 0], ["P", "2c", 0.25, 0.25, 0.8583], ["O", "2b", 0.75, 0.25, 0.5]], "relaxed_in": "r²SCAN", "starting_structure": "a calculated one from the Open Quantum Materials Database"}, "ground_state": {"method": "r²SCAN", "program": "dft", "energy_above_hull_meV_per_atom": 73, "magnetic_order": "none"}, "notes_on_the_results": {"notes": ["The free electrons' plasma energy is 4.39 eV (5.4 across c and 0.5 along c). The plasmon is given for light polarised across c, where the crystal conducts best. With the transitions between bands, the lowest plasmon lies at 1.87 eV, where that polarisation's ε₁ rises through zero and ε₂, with the free electrons' part, is 1.2. By axis, the lowest plasmons are: 1.87 eV across c and none under 8 eV (a zero at 7.06 eV is too damped) along c.", "Up to 8 eV, the mean ε₂ of the transitions between bands has local peaks of 7.0 at 0.6 eV, 13 at 2.9 eV, 6.4 at 4.7 eV and 6.8 at 6.2 eV. For light polarised across c, the ε₂ of the transitions between bands is already over 1 at 0.3 eV, the lowest energy that is looked at, so no onset is given. But it falls under 1 higher up. Counting only energies below 5 eV, it stays there longest from 1.81 eV, and that stretch ends at 2.23 eV. It stays under 1 from the plasmon up to 2.23 eV, which is a clear window of 0.36 eV.", "At 633 nm, by axis, ε is 1.4 + 0.90i across c and 10 + 0.31i along c. Depending on the polarisation, it reflects 4% across c and 28% along c, a contrast of 24 points.", "Between 0.5 and 5 eV, a small sphere of it in water absorbs with its most prominent peak at 1.67 eV, where its cross-section for each volume is 55 μm² per μm³ and ε is −3.2 + 2.1i for the polarisation that absorbs most. The sphere's plasmon needs ε₁ near −3.5 and a small ε₂.", "From 0.3 eV, the lowest energy that is looked at, to 1.76 eV the crystal is hyperbolic: ε₁ is negative for one polarisation and positive for another, and in both larger in size than ε₂. The loss matters least at 0.43 eV, where ε is −130 + 39i across c and 7.9 + 1.9i along c. Its upper end is set by the negative ε₁, and just beyond it ε is −1.6 + 1.6i across c."]}, "run_times": {"this_property": ["r²SCAN single point with independent-particle optics (8 atoms, 400 k-points, 100-point k-mesh for the optics, 119 bands, k·p interpolation between the k-points): 44 s on 4 vCPUs (Intel Xeon)."]}}